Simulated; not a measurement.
{"formula": "K5CuPoO2", "space_group": "P4/mmm", "property": "electric field gradients and quadrupole couplings", "method": {"name": "r²SCAN+rVV10", "program": "dft", "known_error": "In our tests on 74 crystals, 83 quadrupole couplings of various elements lay typically 10% from the measured ones, and within 25% four times in five, though small ones can be far off."}, "notes": ["The gradients are for atoms at rest. Vzz is the tensor's principal value of largest size. A coupling is the size of eQVzz/h, for the isotope's tabulated quadrupole moment Q (Stone, IAEA, INDC(NDS)-0833, 2021). A site's number counts its element's sites in the structure's order.", "Spin–orbit coupling is left out, which can move the gradients at and beside Po. In our tests it moved some heavy elements' by next to nothing, and Bi's in Bi₂Se₃ by over half.", "We haven't compared a gradient at Po with measurement, so the known error doesn't cover it.", "The remaining notes are on the crystal's structure and ground state.", "Nearly all the compounds of Po from which the hull is built are copies of like elements' compounds, so a missing competing phase is likelier than usual.", "r²SCAN+rVV10 puts Cu's and Ag's filled d levels too high, so such a compound's gap is typically 0.6 to 1.1 eV too narrow, and can close."], "structure": {"cell": {"a": 5.38, "c": 8.927}, "sites": [["K", "1a", 0, 0, 0], ["K", "4i", 0, 0.5, 0.2714], ["Cu", "1b", 0, 0, 0.5], ["Po", "1c", 0.5, 0.5, 0], ["O", "2g", 0, 0, 0.3004]], "relaxed_in": "r²SCAN+rVV10", "starting_structure": "a guess, made by putting other elements into another crystal's structure, with its cell estimated from like compounds, by learned potentials and a fit to DFT's volumes"}, "values": {"sites": {"K1": {"Vzz_1e21_V_per_m2": -3.96, "asymmetry": 0.0, "isotope": "39K", "quadrupole_coupling_size_MHz": 5.78, "highest_NQR_line_MHz": 2.89}, "K2": {"Vzz_1e21_V_per_m2": -5.53, "asymmetry": 0.04, "isotope": "39K", "quadrupole_coupling_size_MHz": 8.06, "highest_NQR_line_MHz": 4.03}, "Cu": {"Vzz_1e21_V_per_m2": -9.8, "asymmetry": 0.0, "Vzz_axis": "along c (towards a neighbouring O)", "isotope": "63Cu", "quadrupole_coupling_size_MHz": 52.2, "highest_NQR_line_MHz": 26.1}, "Po": {"Vzz_1e21_V_per_m2": 8.33, "asymmetry": 0.0}, "O": {"Vzz_1e21_V_per_m2": 5.47, "asymmetry": 0.0, "isotope": "17O", "quadrupole_coupling_size_MHz": 3.39, "highest_NQR_line_MHz": 1.02}}}, "ground_state": {"method": "r²SCAN+rVV10", "program": "dft", "energy_above_hull_meV_per_atom": 0, "magnetic_order": "none"}, "notes_on_the_results": {"notes": ["By Löwdin's projections, Cu's d orbitals hold 9.56 electrons, and dxy + dx²−y² − (dxz + dyz)/2 − dz² is +0.41, with z along the axis of Vzz. These counts move charge from anions to cations, so they compare only between sites with like neighbours, and to about 0.03 electron. A positive imbalance makes Vzz more positive, but uneven p orbitals, which aren't counted, often outweigh it."]}, "run_times": {"this_property": ["r²SCAN+rVV10 single point with electric field gradients (9 atoms, 150 k-points): 31 s on 4 vCPUs (Intel Xeon).", "r²SCAN+rVV10 single point (9 atoms, 150 k-points): 32 s on 4 vCPUs (Intel Xeon).", "Together these used 4.2 vCPU-minutes."]}}